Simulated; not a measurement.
{"formula": "C16H12Br2N4O2", "space_group": "P-1", "property": "orbital make-up of the electronic states", "method": {"name": "r²SCAN+rVV10, with Löwdin's projections of the states", "program": "our DFT code", "known_error": "In our tests on 61 crystals, our DFT code and VASP agreed within 0.05 eV on a centre and 1 point on a share nine times in ten, but another choice of orbitals often changes a share by 10 to 60% of itself, and typically moves a centre by 0.1 eV, or by 0.3 for an early metal's d and 0.7 for a metal's p."}, "notes": ["Our DFT code projects the states on free atoms' orbitals, made orthogonal by Löwdin's method, and our own script averages over energy, so counts and shares are approximate.", "A shell's centre is the mean energy of the middle 80% of its filled states, over all its element's atoms, and its marks are the means around their 10% and 90% points. Its count includes its share of the bonds, so a formally empty shell has one too.", "Energies are from the valence-band top, and states are counted down to −12 eV. A shell may have gaps between its marks, so its centre is a mean and needn't be a level. Weight in a distant band can pull a mark far out, and the centre too.", "The shares of the highest filled and the lowest empty state are means over any states that are degenerate with them. Those within 0.3 eV can differ, since a flatter band nearby can outweigh that state.", "The rest of the states lies in shells that aren't named, such as most elements' outer s, or in no orbital, as between the atoms.", "These states are calculated without spin–orbit coupling, which would split Br 4p."], "caution": "Some of these results are doubtful; see the notes after them.", "structure": {"cell": {"a": 8.936, "b": 9.992, "c": 10.432, "alpha": 73.9, "beta": 70.6, "gamma": 64.52}, "sites": [["C", "2i", 0.0051, 0.2328, 0.268], ["C", "2i", 0.0318, 0.0998, 0.2299], ["C", "2i", 0.0672, 0.9844, 0.6891], ["C", "2i", 0.0648, 0.3582, 0.7072], ["C", "2i", 0.1023, 0.3829, 0.8153], ["C", "2i", 0.1223, 0.7209, 0.6157], ["C", "2i", 0.1894, 0.9298, 0.5744], ["C", "2i", 0.1937, 0.314, 0.5885], ["C", "2i", 0.2671, 0.3675, 0.8054], ["C", "2i", 0.297, 0.9125, 0.9476], ["C", "2i", 0.3177, 0.7859, 0.9017], ["C", "2i", 0.3591, 0.2984, 0.5815], ["C", "2i", 0.3994, 0.3236, 0.689], ["C", "2i", 0.4114, 0.9851, 0.8799], ["C", "2i", 0.4536, 0.7353, 0.7913], ["C", "2i", 0.4589, 0.0728, 0.2305], ["H", "2i", 0.0022, 0.4161, 0.9066], ["H", "2i", 0.0471, 0.0892, 0.7152], ["H", "2i", 0.0828, 0.2978, 0.2074], ["H", "2i", 0.1468, 0.6187, 0.5817], ["H", "2i", 0.2694, 0.9914, 0.5091], ["H", "2i", 0.2609, 0.2596, 0.4082], ["H", "2i", 0.2311, 0.7274, 0.9535], ["H", "2i", 0.3581, 0.7355, 0.4016], ["H", "2i", 0.3988, 0.0835, 0.9131], ["H", "2i", 0.3672, 0.0195, 0.285], ["H", "2i", 0.4594, 0.2645, 0.4905], ["H", "2i", 0.4754, 0.6353, 0.7544], ["O", "2i", 0.1563, 0.2869, 0.4866], ["O", "2i", 0.4421, 0.6956, 0.3143], ["N", "2i", 0.1589, 0.9583, 0.0625], ["N", "2i", 0.1645, 0.0563, 0.1121], ["N", "2i", 0.2177, 0.8006, 0.5381], ["N", "2i", 0.4364, 0.1954, 0.2748], ["Br", "2i", 0.1623, 0.6165, 0.2795], ["Br", "2i", 0.3187, 0.402, 0.9529]], "relaxed_in": "r²SCAN+rVV10", "starting_structure": "a measured one from the Crystallography Open Database"}, "values": {"filled_shells": {"C 2p": {"electrons_per_atom": 2.7, "centre_eV": -5.62, "lower_mark_eV": -10.2, "upper_mark_eV": -1.6}, "H 1s": {"electrons_per_atom": 0.6, "centre_eV": -6.78, "lower_mark_eV": -10.8, "upper_mark_eV": -3.9}, "O 2p": {"electrons_per_atom": 4.7, "centre_eV": -4.95, "lower_mark_eV": -9.5, "upper_mark_eV": -1.3}, "N 2p": {"electrons_per_atom": 3.4, "centre_eV": -4.94, "lower_mark_eV": -10.0, "upper_mark_eV": -1.4}, "Br 4p": {"electrons_per_atom": 5.0, "centre_eV": -2.78, "lower_mark_eV": -5.9, "upper_mark_eV": -1.4}}, "shares_within_0.3_eV_of_the_valence_band_top_percent": {"C 2p": 55, "Br 4p": 22, "O 2p": 20, "N 2p": 1, "the rest": 2}, "shares_within_0.3_eV_of_the_conduction_band_bottom_percent": {"N 2p": 61, "C 2p": 36, "the rest": 2}, "shares_of_the_highest_filled_state_percent": {"C 2p": 53, "Br 4p": 23, "O 2p": 20, "N 2p": 1, "the rest": 2}, "shares_of_the_lowest_empty_state_percent": {"N 2p": 60, "C 2p": 36, "the rest": 2}}, "ground_state": {"method": "r²SCAN+rVV10", "program": "our DFT code", "energy_above_hull_meV_per_atom": 353, "magnetic_order": "none"}, "notes_on_the_results": {"notes": ["What a shell has below the lowest energy that is counted, as in the 2s bands of N, O and F, is left out, so its count can be short. That limit may run through a band here, so the marks and centres of C 2p, H 1s and N 2p may depend on it.", "The remaining notes are on the crystal's structure and ground state.", "Its volume ends 5% smaller than in the measured structure from which it began. The calculation leaves out thermal and zero-point expansion.", "In our tests on crystals of molecules, so narrow a gap in r²SCAN+rVV10 was typically 25 to 40% narrower than HSE06's, which may itself be too narrow."]}, "run_times": {"this_property": ["Our DFT code, r²SCAN+rVV10 single point with density of states (72 atoms, 36 k-points, 294-point k-mesh for the density of states): 2.8 min on 16 vCPUs (AMD EPYC)."]}}